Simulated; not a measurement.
{"formula": "NiRhCuAl", "space_group": "F-43m", "property": "orbital make-up of the electronic states", "method": {"name": "r²SCAN, with Löwdin's projections of the states", "program": "our DFT code", "known_error": "In our tests on 61 crystals, our DFT code and VASP agreed within 0.05 eV on a centre and 1 point on a share nine times in ten, but another choice of orbitals often changes a share by 10 to 60% of itself, and typically moves a centre by 0.1 eV, or by 0.3 for an early metal's d and 0.7 for a metal's p."}, "notes": ["Our DFT code projects the states on free atoms' orbitals, made orthogonal by Löwdin's method, and our own script averages over energy, so counts and shares are approximate.", "A shell's centre is the mean energy of the middle 80% of its filled states, over all its element's atoms, and its marks are the means around their 10% and 90% points. Its count includes its share of the bonds, so a formally empty shell has one too.", "Energies are from the Fermi level, and states are counted down to −12 eV, or −17 for Al 3p. A shell may have gaps between its marks, so its centre is a mean and needn't be a level. Weight in a distant band can pull a mark far out, and the centre too.", "Densities of states are of both spins, and are converged to about 5%, except beside narrow peaks and in dips. Those at the Fermi level are averaged over about 0.1 eV, so beside a steep edge they take in its tail.", "The rest of the states lies in shells that aren't named, such as most elements' outer s, or in no orbital, as between the atoms. Most metals' empty p shells aren't projected on, so their neighbours' counts and shares take in part of that weight."], "structure": {"cell": {"a": 5.796}, "sites": [["Ni", "4a", 0, 0, 0], ["Rh", "4b", 0.5, 0.5, 0.5], ["Cu", "4c", 0.25, 0.25, 0.25], ["Al", "4d", 0.75, 0.75, 0.75]], "relaxed_in": "r²SCAN", "starting_structure": "a calculated one from the Alexandria database"}, "values": {"filled_shells": {"Ni 3d": {"electrons_per_atom": 9.0, "centre_eV": -1.55, "lower_mark_eV": -3.5, "upper_mark_eV": -0.5}, "Rh 4d": {"electrons_per_atom": 8.6, "centre_eV": -2.66, "lower_mark_eV": -4.9, "upper_mark_eV": -0.6}, "Cu 3d": {"electrons_per_atom": 9.7, "centre_eV": -2.62, "lower_mark_eV": -4.1, "upper_mark_eV": -1.0}, "Al 3p": {"electrons_per_atom": 2.3, "centre_eV": -3.83, "lower_mark_eV": -6.5, "upper_mark_eV": -1.2}}, "states_at_the_fermi_level_per_eV_per_atom": 0.34, "mean_states_per_eV_per_atom_in_ranges_from_the_fermi_level": {"−1.5 to 0 eV": 1.71, "−0.3 to 0 eV": 0.66, "0 to 0.3 eV": 0.2, "0 to 1.5 eV": 0.32}, "shares_at_the_fermi_level_percent": {"Ni 3d": 36, "Rh 4d": 34, "Cu 3d": 11, "Al 3p": 9, "the rest": 10}, "states_at_the_fermi_level_per_eV_per_atom_of_its_element": {"Ni 3d": 0.49, "Rh 4d": 0.45, "Cu 3d": 0.15, "Al 3p": 0.12}}, "ground_state": {"method": "r²SCAN", "program": "our DFT code", "energy_above_hull_meV_per_atom": 97, "magnetic_order": "none"}, "notes_on_the_results": {"notes": ["Within 1.5 eV of the Fermi level the density of states, per eV and atom and averaged over about 0.1 eV, is highest (3.66) at −1.35 eV. It stays above half of that from −1.88 to −1.12 eV, which reaches beyond those 1.5 eV. Within 1.5 eV of the Fermi level it is lowest (0.19) at +0.35 eV."]}, "run_times": {"this_property": ["Our DFT code, r²SCAN single point with density of states (4 atoms, 11×11×11 k-mesh, 20×20×20 k-mesh for the density of states): 21 s on 4 vCPUs (AMD EPYC)."]}}